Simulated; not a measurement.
{"formula": "BaAg2MgV2O8", "space_group": "P-3", "property": "point defect", "of": {"defect": "Al on Mg's site"}, "method": {"name": "r²SCAN supercell at one k-point, searched from several starting structures in PBEsol, corrected for its size, and set against HSE06's band edges", "program": "VASP 6.6.1, with our DFT code for the band edges and the permittivity, and pydefect 0.10.1 for the correction"}, "notes": ["Charges from +1 to −1 were calculated, in a supercell of 84 atoms whose images lie 9.5 Å apart. There, at one mean-value k-point, away from Γ, VASP relaxed twelve defect structures with PBEsol, and then, with r²SCAN, the best at each charge that the defect held. A relaxation stops, often at its first step in the second functional, once it is predicted to gain under 4 meV more in the first or 8 meV in the second, and that gain is counted. One that runs out of steps may have up to 50 meV left. The size correction (after Kumagai and Oba) uses a static permittivity of 10.4 to 16.7 by axis.", "Each charge's spin was chosen at a k-point that splits degenerate levels, and in PBEsol unless another came close there, so a higher one may be the true one. Only the nearest neighbours are listed, so longer bonds may be left out. In such a compound of V, HSE06's gap may be too wide as well as too narrow, and the levels' depths err with it. The edges' error also passes into the formation energies of charged states, and of those with a shallow or localised carrier.", "The remaining notes are on the crystal's structure and ground state.", "r²SCAN puts Cu's and Ag's filled d levels too high, so such a compound's gap is typically 0.8 to 1.5 eV too narrow, and can close."], "caution": "Some of these results are doubtful; see the notes after them.", "values": {"host_band_gap_eV": 4.42, "stable_charges": [1, 0], "further_charges_may_be_stable": true, "transition_levels": [{"charges": "+1/0", "above_valence_band_eV": 3.37, "below_conduction_band_eV": 1.06, "kind": "electron localised at the defect"}], "formation_energy_with_fermi_level_at_valence_band_top_eV": {"+1": -1.71, "0": 1.66}, "formation_energy_with_fermi_level_in_mid_gap_eV": 0.51, "growth_for_these_energies": {"chemical_potentials_from_elements_at_0_K_eV": {"Al": -6.99, "Mg": -5.58}, "in_equilibrium_with": ["elemental Ag", "solid AlVO₄ from the Materials Project", "solid Ba₂V₂O₇ from the Materials Project", "solid Mg₂V₂O₇ from the Materials Project"]}, "unpaired_electrons": {"+1": 0, "0": 1}, "capture_of_a_carrier": {"charge_before": 0, "captures": "hole", "zero_phonon_line_eV": 3.37, "relaxation_energy_eV": 0.82, "mean_phonon_energy_meV": 75, "huang_rhys_factor": 10.9, "classical_barrier_to_nonradiative_capture_eV": 1.97, "emission_peak_if_radiative_eV": 2.55, "emission_width_at_300_K_eV": 0.62}}, "structure": {"cell": {"a": 5.509, "c": 7.215}, "sites": [["Ag", "2d", "1/3", "2/3", 0.3175], ["Ba", "1a", 0, 0, 0], ["Mg", "1b", 0, 0, 0.5], ["V", "2d", "1/3", "2/3", 0.7489], ["O", "2d", "1/3", "2/3", 0.9815], ["O", "6g", 0.0897, 0.3331, 0.6757]], "relaxed_in": "r²SCAN", "starting_structure": "a calculated one from the Materials Cloud three-dimensional crystals database, as copied in the data set Massive Atomic Diversity"}, "ground_state": {"method": "r²SCAN", "program": "our DFT code", "energy_above_hull_meV_per_atom": 0, "magnetic_order": "none"}, "notes_on_the_results": {"notes": ["Aligned by the mean electrostatic potential, HSE06's valence-band top lies 0.80 eV below r²SCAN's, and its conduction-band bottom 0.43 eV above r²SCAN's, whose gap is 3.20 eV with the supercell's settings. Unless it is said below, a deep level stays put while those edges move, so its depth changes by that edge's shift.", "At the level (+1/0) the electron is localised on a single V (one with 4 O neighbours). Its energy is taken from the orbital that it fills, in the distorted cell with that orbital empty, since r²SCAN would spread it out, and moves with the conduction-band bottom from r²SCAN to HSE06.", "At a charge of +1, it has 6 O at 1.91 Å, where Mg had 6 O at 2.08 Å. At a charge of −1, with two unpaired electrons and 81% of the atoms' spin on four V, it has 6 O at 1.89 to 1.93 Å, where Mg had 6 O at 2.08 Å. At a charge of 0 the defect has the localised electron. 76% of its orbital is on one V. The V's 4 bonds to O, of 1.69 to 1.77 Å, lengthen by between 0.04 and 0.08 Å.", "By these energies the crystal can't form from O₂ at 1000 K and 1 bar (−1.10 eV for O), so the growth that needs the least of that gas is taken, whether or not it is the best.", "At a charge of 0 the defect can capture a hole from the valence-band top, which frees 3.37 eV. The atoms then move, by 3.3 amu^½ Å in mass-weighted distance, and give 0.82 eV to phonons, so the emission peaks at 2.55 eV. Of that relaxation, 0.26 eV is the correction for the cell's size, mostly for the ions' polarisation beyond it. The motion and its forces are only those within the cell. By the forces that set off that motion, the phonons' mean energy is 75 meV, and so the Huang–Rhys factor is 11. That makes the band 0.59 eV wide at half its height in the cold, and 0.62 eV at 300 K. The two states' parabolas cross 2.0 eV up, which is the classical barrier to capture without light. Any error in HSE06's gap passes into these energies. Stiff modes rule the phonons' mean energy, so the Huang–Rhys factor is a lower bound. The hole is taken from its band's edge, though by this method it first traps itself in this crystal, by 0.67 eV, which would lower the zero-phonon line by as much. In our tests in GaN, this method's emission peaks were 0.15 to 0.9 eV too low.", "At a charge of −1, but for the move of the conduction-band bottom to HSE06's, electrons are bound hardly more deeply than in the perfect crystal, if at all, and may lie on the host. So that charge isn't counted. By this method an electron also traps itself in the perfect crystal, by 0.70 eV, so no more than the rest of its depth binds it to the defect. Whether a charge more negative than 0 is stable isn't known, since that turns on an energy that this method can't give.", "These numbers aren't settled, and are only for information. With the Fermi level at the valence-band top, the formation energy came out at 5.81 eV at a charge of −1. Counted from the valence-band top, the runs put the level (0/−1) at 4.15 eV.", "With the Fermi level less than 1.71 eV above the valence-band top its energy is below zero, so it would form until it had pushed the Fermi level back."], "on_the_method": {"known_error": "Twenty donors' levels were 0.15 eV from measured ones on average, but the seven deeper than 0.1 eV were 0.4 off and the worst 1.4; formation energies were 0.5 eV off for Schottky and Frenkel pairs, nearly all in halides, and a like calculation of neutral oxygen vacancies was 0.8 eV off."}}, "run_times": {"this_property": ["Our DFT code, r²SCAN single point (14 atoms, 4×4×4 k-mesh): 8 s on 4 vCPUs (AMD EPYC).", "Our DFT code, HSE06 single point with band energies (14 atoms, 24 k-points, bands at 2 k-points): 29 s on 16 vCPUs (AMD EPYC).", "Our DFT code, r²SCAN single point with band energies (14 atoms, 108 k-points, bands at 4 k-points): 10 s on 4 vCPUs (AMD EPYC).", "Our DFT code, r²SCAN DFPT Γ-point phonons, permittivity and Born charges with their ground state (14 atoms, 4×4×4 k-mesh, further k-points of its own for the field's response): 22 s on 16 vCPUs (AMD EPYC).", "Our DFT code, r²SCAN DFPT Γ-point phonons with their ground state (14 atoms, 192 k-points): 46 s on 16 vCPUs (AMD EPYC).", "pydefect, finite-size charge corrections, 16 runs: 2 to 5 s each on 4 vCPUs (AMD EPYC), summing to 39 s.", "Its runs, timed or not, include those on the perfect crystal, and any on an element, but not those behind its hull of competing phases."]}}